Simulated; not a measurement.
{"formula": "Al2O3", "space_group": "Ia-3", "property": "elastic stiffness", "method": {"name": "r²SCAN, from the stresses under strains of about 1% with the atoms relaxed, at 0 K", "program": "dft", "known_error": "In our tests of r²SCAN on semiconductors and insulators without moments, the bulk modulus was typically 6% from the measured one (167 crystals), and the shear modulus 4%, mostly too high (57)."}, "notes": ["The constants are the independent ones, in Voigt's notation.", "The first three moduli are a polycrystal's, as Hill's means of Reuss's and Voigt's bounds, and they give the sound speeds and the Debye temperature. The hydrostatic bulk modulus is a single crystal's, in the limit of zero pressure. The minimum conductivity is Cahill's estimate of what vibrations alone would carry in the same solid fully disordered, at high temperature, and isn't the crystal's.", "An elastically stable crystal can still have unstable vibrations.", "The remaining notes are on the crystal's structure and ground state.", "The gap in r²SCAN is typically 20 to 30% too narrow, by our tests."], "structure": {"cell": {"a": 8.886}, "sites": [["Al", "8a", 0, 0, 0], ["Al", "24d", 0.2877, 0, 0.25], ["O", "48e", 0.0903, 0.1391, 0.6361]], "relaxed_in": "r²SCAN", "starting_structure": "a calculated one from the Alexandria database"}, "values": {"bulk_modulus_GPa": 235, "shear_modulus_GPa": 142, "young_modulus_GPa": 354, "poisson_ratio": 0.25, "elastically_stable": true, "elastic_constants_GPa": {"C11": 447, "C12": 129, "C44": 131}, "density_g_per_cm3": 3.86, "hydrostatic_bulk_modulus_GPa": 235, "bulk_modulus_bounds_GPa": [235, 235], "shear_modulus_bounds_GPa": [141, 143], "universal_anisotropy_index": 0.05, "bulk_over_shear_modulus": 1.65, "young_moduli_along_x_y_z_GPa": [390, 390, 390], "linear_compressibilities_along_x_y_z_per_TPa": [1.42, 1.42, 1.42], "longitudinal_sound_speed_km_per_s": 10.5, "transverse_sound_speed_km_per_s": 6.06, "mean_sound_speed_km_per_s": 6.73, "debye_temperature_K": 972, "minimum_lattice_thermal_conductivity_W_per_m_K": 3.0}, "measured": ["Measured on Al2O3 (corundum, R-3c): Debye temperature 1030 K (from elastic constants, from room-temperature mean sound velocity).", "Measured on Al2O3 (sapphire, R-3c): Debye temperature 980 K (single crystal, approximate value).", "Measured on Al2O3 (phase not stated): Debye temperature 1030 K.", "Measured on Al2O3 (phase not stated): Poisson's ratio 0.26 (typical value).", "Measured on Al2O3 (alumina): Poisson's ratio 0.22 (298 K).", "Measured on Al2O3 (phase not stated): Poisson's ratio 0.25 (298 K, approximate, typical value).", "Measured on Al2O3 (R-3c): Young's modulus 390 GPa (99.5% Al2O3 ceramic).", "Measured on Al2O3 (sapphire, R-3c): Young's modulus 370 GPa (single crystal).", "Measured on Al2O3 (corundum, R-3c): Young's modulus 380 GPa (synthetic).", "Measured on Al2O3 (phase not stated): bulk modulus 250.5 GPa (isothermal, ultrasonic).", "Measured on Al2O3 (corundum, R-3c): bulk modulus 251 GPa (adiabatic).", "Measured on Al2O3 (phase not stated): bulk modulus 254.4 GPa (298 K, crystalline).", "Measured on Al2O3 (α, R-3c): density 3.95 g/cm³ (298 K).", "Measured on Al2O3 (phase not stated): density 3.98 g/cm³ (single crystal, whisker).", "Measured on Al2O3 (phase not stated): density 3.96 g/cm³ (298 K, fiber).", "Measured on Al2O3 (phase not stated): longitudinal speed of sound 11.1 km/s.", "Measured on Al2O3 (R-3c): longitudinal speed of sound 10.8 km/s (ceramic, 298 K, density 3.90 g/cm3).", "Measured on Al2O3 (R-3c): longitudinal speed of sound 10.845 km/s (polycrystal, 298 K, sintered, ultrasonic interference).", "Measured on Al2O3 (phase not stated): shear modulus 162 GPa (ceramic, high purity).", "Measured on Al2O3 (phase not stated): shear modulus 148 GPa (ceramic).", "Measured on Al2O3 (phase not stated): transverse speed of sound 6.36 km/s (293 K).", "Measured on Al2O3 (α-Al2O3, R-3c): transverse speed of sound 6.336 km/s (300 K, adiabatic, Hill average of single-crystal constants, ultrasonic pulse).", "Measured on Al2O3 (R-3c): transverse speed of sound 6.36 km/s (ceramic, sample density 3.80 g/cm3)."], "ground_state": {"method": "r²SCAN", "program": "dft", "energy_above_hull_meV_per_atom": 40, "magnetic_order": "none"}, "notes_on_the_results": {"notes": ["The remaining notes are on the crystal's structure and ground state.", "The crystal lies 40 meV per atom above another structure of this formula, a measured one (COD 2300448) in space group R-3c."]}, "run_times": {"this_property": ["r²SCAN relaxation in a fixed cell for the elastic constants, 2 runs (40 atoms, 4×4×4 k-mesh, 4 steps): 25 s each on 16 vCPUs (AMD EPYC)."]}}